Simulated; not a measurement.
{"material": "Fm-3m ZrN(100) on Im-3m Ta(100)", "family": "joints between two conductors", "design": {"substrate": "Ta", "film": "ZrN", "fit": 1}, "method": "One abrupt interface between two stoichiometric slabs in vacuum, at 0 K, with the film strained to the substrate. Indices are on the axes of each space group's standard setting. Each crystal was relaxed beforehand in r²SCAN+rVV10 in VASP. The learned potential PET-MAD ranked its faces and endings, and with D3 chose the arrangement, and but for magnetic metals and some other magnets set the film's thinning and inner displacements and each slab's far face, which DFT holds as they are. r²SCAN+rVV10 in our DFT code (PAW, 480 eV, dipole correction) relaxed up to 6 Å on each side of the interface, and the same atoms of each slab alone, for up to three pairs of endings. The values are those of the pair with the highest work of separation less the cost of its two cuts, which is the potential's less what the bare slabs gain in DFT.", "check_against_measurements": {"summary": "The works were compared with published values for 30 pairs. The 6 pairs of solid elements, whose values rest on estimated surface energies, were 0.27 J/m² off (root mean square), but the 24 of a metal on a carbide, nitride or boride, mostly measured as liquid drops and then raised by 28% (the median by which the solid metals' calculated surface energies exceed their liquids' measured surface tensions), were 1.3 J/m² too high on average, and their differences hardly beat predicting none (1.15 against 1.26 J/m²). The work functions of 41 faces, nearly all of elements, were 0.31 eV off, and 0.11 eV too low on average. Works between other compounds, and the distance, are unchecked. About a fifth of the library was added after this comparison: most of its magnets, ordered alloys and semimetals, every crystal of over 24 atoms, and those with Pr, Nd or a noble gas.", "properties": {"work of separation": {"bar": "missed, with an error in a change of 1.18 J/m², against a bar of 0.45 and 1.44 for predicting no change", "least_change_taken_as_resolved": "1.45 J/m²"}, "contact potential": {"bar": "missed, with an error in a change of 0.41 eV, against a bar of 0.30 and 0.82 for predicting no change", "least_change_taken_as_resolved": "0.45 eV"}}}, "warnings": ["Nothing tests how far the two crystals would react in time, or whether this interface could be grown. Other faces, endings or oxygen contents can give very different values."], "substrate": {"formula": "Ta", "space_group": "Im-3m", "lattice_lengths_A": [3.294, 3.294, 3.294], "face": "(100)", "cells_in_the_ending": 1, "outer_planes_before_relaxing": "Ta, Ta at 1.6 Å", "bare_work_function_eV": 4.01}, "film": {"formula": "ZrN", "space_group": "Fm-3m", "lattice_lengths_A": [4.58, 4.58, 4.58], "face": "(100)", "cells_in_the_ending": 1, "outer_planes_before_relaxing": "ZrN, ZrN at 2.3 Å", "on_the_relaxed_bare_face": "each element's outermost atom lies at a depth of 0.0 Å for N and 0.1 Å for Zr", "note": "The lattice lengths are the unstrained crystal's, and the bare levels the strained film's.", "bare_work_function_eV": 2.23}, "fit": "1 cell of ZrN(100) on 1 of Ta(100), with [01-1] along [001], in 10.9 Å² and 19 atoms; the film is strained by +1.7% and +1.7% in the plane and −0.3% along its normal", "values": {"work_of_separation_J_per_m2": 4.92, "shortest_distance_across_A": 2.13, "contact_potential_eV": -1.78}, "standard_errors": {}, "definitions": {"work_of_separation_J_per_m2": "The energy to part the interface into two relaxed slabs, with the film still strained.", "shortest_distance_across_A": "The shortest distance between an atom of the substrate and one of the film.", "contact_potential_eV": "The film's work function less the substrate's, on the bare faces that join."}, "search": ["the learned potential PET-MAD, with D3's dispersion, relaxed 32 placings, and has a work of separation of 4.94 J/m² for this one", "ZrN ends, before relaxing and in one cell of its face, in ZrN, ZrN at 2.3 Å"], "other_endings": [], "bonding": "shortest distance across 2.13 Å (N–Ta, the film's atom first); contacts within 1.17 times their covalent radii and 0.7 Å of both atoms' shortest: N–Ta 9.2 per nm² at 2.13 Å, Zr–Ta 9.2 per nm² at 3.62 Å", "structure": {"cell_A": [[3.294, 0.0, 0.0], [0.0, 3.294, 0.0], [0.0, 0.0, 38.4]], "symbols": "Ta Ta Ta Ta Ta Ta Ta Zr N Zr N Zr N Zr N Zr N Zr N", "substrate_atoms": 7, "positions_from_the_learned_potential_A": [[3.29, 3.29, 7.62], [1.64, 1.64, 9.06], [3.29, 3.29, 10.72], [1.65, 1.65, 12.4], [0.0, 0.0, 14.04], [1.65, 1.65, 15.7], [0.0, 0.0, 17.24], [0.0, 0.01, 30.6], [1.65, 1.65, 30.78], [1.65, 1.65, 28.43], [0.0, 0.01, 28.46], [3.29, 0.01, 26.16], [1.65, 1.65, 26.16], [1.65, 1.65, 23.88], [3.29, 0.01, 23.88], [3.29, 0.01, 21.6], [1.65, 1.65, 21.59], [1.65, 1.65, 19.3], [0.0, 0.0, 19.37]], "relaxed_positions_A": [[3.29, 3.29, 7.62], [1.64, 1.64, 9.06], [3.29, 3.29, 10.72], [1.65, 1.65, 12.4], [0.0, 0.0, 14.05], [1.65, 1.65, 15.69], [-0.0, 0.0, 17.28], [0.0, 0.0, 30.6], [1.65, 1.65, 30.79], [1.65, 1.65, 28.43], [0.0, 0.0, 28.46], [3.29, 0.0, 26.17], [1.65, 1.65, 26.17], [1.65, 1.65, 23.88], [3.29, 0.0, 23.88], [3.29, 0.0, 21.6], [1.65, 1.65, 21.62], [1.65, 1.65, 19.31], [-0.0, 0.0, 19.41]], "largest_force_eV_per_A": 0.072}, "run_times": ["structure search with the learned potential PET-MAD and D3 (19 atoms): 45 s on 16 vCPUs (AMD EPYC).", "r²SCAN+rVV10 relaxation of a slab in our DFT code, 3 runs (7 to 19 atoms): 16 to 32 s each on 16 vCPUs (AMD EPYC, Intel Xeon).", "r²SCAN+rVV10 single point of a slab in our DFT code, 3 runs (7 to 19 atoms): 7 to 32 s each on 16 vCPUs (AMD EPYC)."]}